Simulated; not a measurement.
{"formula": "Ba3YRu2O9", "space_group": "P6_3/mmc", "property": "surface energy and band edges", "of": {"face": "(1 0 -1 2)", "termination": "2 O (out of RuO2), with half a plane of Ba at 0.61 Å, BaO2 at 0.73 Å, Ru (out of RuO2) at 1.27 Å and O at 1.98 Å beneath it as cut"}, "method": {"name": "r²SCAN on a slab", "program": "dft"}, "notes": ["The cut isn't flat, but goes round some atoms.", "The cut breaks 30.6 Ba–O (2.85 to 3.15 Å) and 5.7 Y–O (2.21 Å) bonds per nm², for the two new faces together.", "The slab is bare and stoichiometric. A learned potential (PET-OMat) chose its cut and starting positions, from which r²SCAN relaxed it, with its middle held.", "The remaining notes are on the crystal's structure and ground state.", "r²SCAN can choose the wrong magnetic order, or give one to a crystal that really has none."], "caution": "Some of these results are doubtful; see the notes after them.", "structure": {"cell": {"a": 5.911, "c": 14.463}, "sites": [["Ba", "2b", 0, 0, 0.25], ["Ba", "4f", "1/3", "2/3", 0.0982], ["Y", "2a", 0, 0, 0], ["Ru", "4f", "1/3", "2/3", 0.6617], ["O", "6h", 0.5111, 0.0222, 0.25], ["O", "12k", 0.1757, 0.3514, 0.5886]], "relaxed_in": "r²SCAN", "starting_structure": "a calculated one from the Materials Project", "slab": {"atoms": 150, "thickness_A": 20.9, "surface_cell": {"a": 5.91, "b": 17.72, "gamma": 90.0}}}, "values": {"surface_energy_J_per_m2": null, "ionisation_energy_eV": null, "electron_affinity_eV": null}, "ground_state": {"method": "r²SCAN", "program": "dft", "energy_above_hull_meV_per_atom": 0, "magnetic_order": "antiferromagnetic"}, "notes_on_the_results": {"notes": ["The slab, or the cell that it's set against, may not have kept the crystal's state of spins and orbitals, since the slab has under a quarter of that cell's gap. So its figures are unreliable, and none is given as a value.", "The remaining notes are on the crystal's structure and ground state.", "Without a U, the gap in r²SCAN of a compound with moments on an open d shell can be several times too narrow.", "The ground state leaves out spin–orbit coupling, which is strong on Ru, and can change or remove the moments, and with them the order and any gap."], "on_the_method": {"known_error": "None applies, since it gives no value."}}, "run_times": {"this_property": ["The learned potential PET-OMat, first guess at the structure, which DFT may not use (30 atoms): 9 s on 4 vCPUs (AMD EPYC).", "The learned potential PET-OMat, screening and relaxations of candidate slabs, 5 runs: from 88 s (at most 96 atoms, 1 face) to 13 min (at most 200 atoms, 8 faces) on 16 vCPUs, summing to 21 min.", "r²SCAN single point, 22 runs (spin-polarised): from 16 s (30 atoms, 75 k-points) to 14 min (90 atoms, 40 k-points, cell with vacuum) on 16 vCPUs (AMD EPYC), summing to 97 min.", "r²SCAN single point, 6 runs (150 atoms, 40 k-points, spin-polarised, cell with vacuum): 13 to 31 min each on 32 vCPUs, summing to 2.2 h.", "r²SCAN single point, 2 runs (30 atoms, spin-polarised): 16 s (560 k-points) and 18 s (640 k-points) on one H100 GPU.", "r²SCAN single point, 2 runs (30 atoms, spin-polarised): 3.8 min (90 k-points) and 6.2 min (70 k-points) on 4 vCPUs (Intel Xeon).", "r²SCAN single point, 2 runs (60 atoms, spin-polarised): 50 s (45 k-points) and 74 s (10 k-points, cell with vacuum) on 16 vCPUs (AMD EPYC).", "r²SCAN relaxation in a fixed cell, 10 runs (spin-polarised, cell with vacuum): from 1.7 min (60 atoms, 8 k-points, 6 steps) to 11 min (150 atoms, 8 k-points, 6 steps) on 16 vCPUs (AMD EPYC), summing to 57 min.", "r²SCAN relaxation in a fixed cell, 2 runs (150 atoms, 21 k-points, spin-polarised, cell with vacuum): 13 min (7 steps) and 19 min (9 steps) on 32 vCPUs (AMD EPYC).", "r²SCAN single point with band energies, 4 runs (spin-polarised): from 15 s (30 atoms, 50 k-points, bands at 1 k-point) to 8.1 min (120 atoms, 15 k-points, bands at 18 k-points, cell with vacuum) on 16 vCPUs (AMD EPYC), summing to 21 min.", "r²SCAN single point with band energies (30 atoms, 32 k-points, bands at 1 k-point, spin-polarised): 29 s on 4 vCPUs (AMD EPYC).", "HSE06 single point with band energies (30 atoms, 32 k-points, bands at 2 k-points, spin-polarised): 3.0 min on 16 vCPUs (AMD EPYC).", "HSE06 single point, 3 runs (60 atoms, spin-polarised, cell with vacuum): from 6.5 min (6 k-points) to 11 min (8 k-points) on 16 vCPUs (AMD EPYC), summing to 25 min.", "HSE06 single point, 2 runs (90 atoms, 8 k-points, spin-polarised, cell with vacuum): 30 to 33 min each on 32 vCPUs (Intel Xeon).", "r²SCAN relaxation in a fixed cell (60 atoms, 8 k-points, spin-polarised, cell with vacuum, 9 steps): 2.0 min on 16 vCPUs (AMD EPYC 9R45).", "Together these used 184 vCPU-hours and 34 s of an H100.", "These runs were for 9 cuts of its faces together."]}}